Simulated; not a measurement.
{"material": "amorphous SiO₂/largely crystalline HfO₂ with an oxide layer of Bi, at 3.6×10¹⁴ cations/cm²", "family": "thinner and thicker dipole layers between amorphous silica and largely crystalline hafnia", "design": {"dopant": "Bi", "codopant": null, "share": 50, "cations": 4}, "added_cations_1e14_per_cm2": {"Bi": 3.63}, "method": "Learned potentials made this structure. NEP89 quenched the two films, and PET-MAD relaxed them, and then, with every mass set to 25 u, melted the middle of the stack at 5000 K, held it at 3200 K for 4.5 ps, cooled it to 1400 K in 9 ps and then to 100 K, and relaxed it. r²SCAN at 500 eV (PAW, Γ point, dipole correction) then relaxed it for up to 12 steps, towards 0.12 eV/Å. Atoms tagged 0 stayed where the potentials put them, and those tagged 2 moved as one body. The undoped stacks' and crystalline oxides' values were calculated beforehand in the DFT code, with the same PAW files. A threshold shift is the vacuum step of a blank, which is the same stack with a layer of HfO₂, less this stack's. The blank's layer has as many cations as this one. What HSE06 adds to the blank is taken from a blank with eight. No cell was tested for whether bonds still join the silica to the hafnia.", "check_against_measurements": "At this dose the method failed its check. With La, Al and Y, mean shifts from the blank were 0.165 V off, where predicting no shift gives 0.166, though the three came out in the measured order. From the stack with no layer, which wasn't the check's zero, they were 0.05 V off. The measured values were interpolated or scaled from other doses, and the other elements and quantities are unchecked at this one. No measured shift was compared for Bi.", "limits": "There is no silicon channel, gate metal or fixed charge, and the layer was put at the interface by hand. The potentials have no explicit long-range electrostatics. PET-MAD's energies favour large dipoles more than r²SCAN's do, so it probably exaggerates differences between layers. The slab's free faces can set its gap. The melt's height is fixed by an assumed volume for each oxide, which the added thickness mostly repeats.", "note": "This is one small glass. Its step scatters from glass to glass by 0.6 to 1.2 V, depending on the layer, so only the mean of many is a prediction. A state's shares are as the DFT code divides it among the atoms, and another division would give other shares.", "zero_of_the_shifts": "The blank only adds HfO₂ to HfO₂, which should shift nothing, yet its vacuum step lies 0.21 ± 0.05 V from that of the stack with no layer, for an unknown cause. So the zero of these shifts is unsure by about that much, and those from the blank were mostly more negative than the measured ones.", "threshold_shift_of_all_cells_V": {"mean": -0.483, "standard_error": 0.069, "cells": 128, "mean_from_the_stack_with_no_layer": -0.269}, "r2SCAN": {"vacuum_step_hafnia_less_silica_eV": -1.13, "slab_gap_eV": 3.712, "highest_filled_state_shares": {"O": 0.96, "Si": 0.0, "Hf": 0.04, "Bi": 0.0}, "lowest_empty_state_shares": {"O": 0.42, "Si": 0.01, "Hf": 0.07, "Bi": 0.49}, "threshold_shift_V": 0.323, "largest_force_left_eV_per_angstrom": 0.075, "dopants": {"Bi": {"effective_coordination_number": 3.43, "oxygen_bond_angstrom": 2.146, "share_of_its_oxygens_on_Si": 0.43, "share_of_its_oxygens_on_Hf": 0.64}}, "Si_O_Si_bridges": 44, "oxygens_on_one_Si": 8, "O_O_bonds": 0}, "HSE06_on_that_structure": {"vacuum_step_hafnia_less_silica_eV": -1.237, "slab_gap_eV": 4.742}, "structure_from_the_learned_potentials": {"cell_angstrom": [10.5, 10.5, 28.0], "elements": "O Si Si O O Si Si O O Si O O Si O O O O O Si O O O O O O O O O Si O O Si O O O Si Si O O O Si O O O Si O O Si O O Si Si Si O Si O O O O Si O O Si Si Si O Si Si O O O O Hf Hf O Hf Hf O O O Hf Hf O O O O O O O O O O Hf O O O Hf Hf Hf O O O O O O Hf O Hf O O O O O O O O O Hf Hf Hf O O O Hf O O O Hf O O Hf Hf Hf O O Hf O O Hf O O Hf O Hf Bi O O O Bi O O Bi O Bi", "tags": "1000101111101001001100001010101011101111000010000101110001101010001001101211121122121222121222211212211122211212112222212111111212112122221111221111111111", "positions_angstrom": [[10.212, 10.396, 9.999], [2.773, 7.508, 5.997], [5.548, 6.995, 6.801], [3.584, 1.217, 7.742], [2.702, 1.878, 10.1], [3.217, 6.475, 8.507], [10.104, 6.571, 9.997], [7.236, 5.801, 12.472], [4.212, 10.211, 9.992], [4.145, 9.676, 11.549], [8.306, 2.48, 9.182], [2.497, 7.604, 7.596], [1.627, 2.654, 11.01], [8.548, 8.969, 5.839], [0.393, 4.509, 6.575], [4.789, 8.207, 11.929], [6.854, 7.806, 7.313], [10.115, 5.268, 8.938], [3.953, 1.196, 9.337], [0.2, 2.329, 17.735], [9.142, 8.653, 8.409], [6.147, 5.694, 6.039], [2.276, 0.732, 5.609], [8.913, 0.657, 7.376], [1.997, 4.206, 11.345], [10.33, 0.14, 5.232], [8.804, 4.02, 11.335], [8.212, 4.478, 7.283], [9.156, 2.653, 10.576], [4.796, 1.503, 5.459], [8.421, 6.517, 10.264], [2.027, 4.667, 6.529], [2.891, 6.547, 10.094], [2.849, 7.58, 13.637], [5.279, 2.103, 9.713], [0.05, 9.358, 8.829], [5.457, 3.704, 9.459], [0.226, 2.652, 10.234], [8.482, 9.165, 11.724], [2.553, 9.523, 11.89], [6.69, 4.342, 6.74], [7.545, 0.778, 5.115], [4.416, 7.71, 5.844], [2.776, 3.269, 6.119], [8.742, 10.412, 10.788], [5.593, 3.934, 7.882], [2.401, 5.958, 5.561], [9.656, 5.201, 7.391], [9.346, 6.672, 6.78], [8.79, 1.375, 11.531], [8.824, 0.057, 5.844], [3.198, 5.212, 10.979], [4.297, 7.089, 13.031], [0.503, 7.885, 9.523], [1.202, 10.078, 5.937], [2.55, 5.073, 8.017], [4.798, 6.534, 8.161], [0.053, 6.417, 11.546], [4.116, 4.325, 10.025], [6.364, 1.635, 5.872], [6.609, 4.507, 10.207], [6.475, 1.238, 7.455], [7.756, 5.234, 11.056], [3.366, 1.736, 6.226], [7.773, 1.135, 8.438], [0.888, 9.844, 7.527], [1.935, 8.877, 13.247], [8.456, 7.984, 7.105], [6.737, 3.186, 5.627], [4.0, 5.66, 12.298], [7.584, 0.052, 9.628], [1.851, 8.677, 5.343], [4.544, 4.523, 18.496], [4.572, 2.312, 22.459], [6.384, 5.103, 19.14], [8.006, 5.12, 18.003], [1.275, 9.011, 18.723], [2.821, 1.163, 22.883], [3.404, 1.502, 15.015], [6.318, 1.684, 14.977], [2.819, 10.229, 21.355], [6.324, 10.228, 21.354], [9.244, 9.093, 16.715], [4.571, 3.564, 20.877], [7.988, 0.519, 17.525], [6.324, 8.855, 22.824], [9.822, 8.854, 22.835], [8.082, 8.816, 20.872], [4.354, 5.723, 17.0], [2.819, 6.416, 22.884], [4.87, 0.318, 17.291], [4.572, 0.84, 21.068], [9.819, 4.974, 21.36], [8.071, 6.092, 21.064], [6.322, 1.163, 22.882], [1.025, 7.267, 17.933], [10.0, 0.485, 17.067], [4.571, 7.562, 22.456], [0.761, 3.973, 18.653], [1.063, 8.816, 20.872], [8.074, 3.566, 20.875], [2.896, 10.021, 19.306], [9.954, 9.917, 19.091], [2.083, 9.984, 14.447], [1.07, 0.843, 21.067], [2.818, 4.975, 21.362], [4.57, 6.09, 21.069], [9.827, 3.426, 15.709], [4.83, 8.995, 15.133], [6.323, 3.604, 22.83], [2.627, 4.629, 19.121], [8.073, 0.843, 21.064], [5.311, 6.653, 14.233], [6.239, 8.172, 17.807], [1.07, 3.565, 20.88], [2.817, 8.855, 22.824], [6.321, 6.414, 22.882], [8.073, 2.31, 22.457], [6.321, 4.976, 21.359], [5.255, 7.302, 16.239], [4.572, 8.815, 20.872], [7.072, 6.013, 16.2], [1.155, 3.372, 14.956], [3.486, 10.018, 15.989], [6.479, 10.142, 19.329], [10.323, 4.892, 16.991], [10.074, 1.324, 15.237], [8.073, 7.562, 22.455], [8.698, 7.04, 18.095], [9.817, 3.602, 22.833], [1.451, 1.567, 14.322], [6.459, 1.696, 16.917], [1.068, 7.563, 22.456], [9.618, 4.765, 19.309], [9.818, 6.41, 22.884], [9.822, 10.224, 21.357], [9.821, 1.159, 22.885], [1.069, 6.091, 21.068], [4.745, 9.373, 18.737], [8.902, 4.565, 14.45], [5.125, 2.938, 17.643], [8.023, 9.027, 18.481], [2.821, 3.605, 22.835], [1.07, 2.309, 22.462], [6.825, 4.83, 14.385], [7.941, 3.329, 16.931], [1.56, 1.875, 12.43], [1.383, 10.176, 17.052], [9.22, 7.518, 12.791], [3.626, 8.409, 17.321], [4.881, 0.245, 12.514], [4.854, 2.005, 13.552], [0.373, 8.66, 13.274], [10.13, 7.133, 16.423]]}, "structure_after_r2SCAN": {"cell_angstrom": [10.5, 10.5, 28.0], "elements": "O Si Si O O Si Si O O Si O O Si O O O O O Si O O O O O O O O O Si O O Si O O O Si Si O O O Si O O O Si O O Si O O Si Si Si O Si O O O O Si O O Si Si Si O Si Si O O O O Hf Hf O Hf Hf O O O Hf Hf O O O O O O O O O O Hf O O O Hf Hf Hf O O O O O O Hf O Hf O O O O O O O O O Hf Hf Hf O O O Hf O O O Hf O O Hf Hf Hf O O Hf O O Hf O O Hf O Hf Bi O O O Bi O O Bi O Bi", "tags": "1000101111101001001100001010101011101111000010000101110001101010001001101211121122121222121222211212211122211212112222212111111212112122221111221111111111", "positions_angstrom": [[10.24, 10.438, 9.964], [2.773, 7.508, 5.997], [5.548, 6.995, 6.801], [3.584, 1.217, 7.742], [2.707, 2.043, 10.074], [3.217, 6.475, 8.507], [10.168, 6.572, 10.001], [7.145, 5.845, 12.438], [4.176, 10.345, 10.022], [4.133, 9.916, 11.603], [8.315, 2.49, 9.169], [2.497, 7.604, 7.596], [1.626, 2.812, 10.98], [8.548, 8.969, 5.839], [0.393, 4.509, 6.575], [4.78, 8.451, 11.964], [6.854, 7.806, 7.313], [10.115, 5.268, 8.938], [3.942, 1.306, 9.336], [0.386, 3.196, 17.689], [9.142, 8.653, 8.409], [6.147, 5.694, 6.039], [2.276, 0.732, 5.609], [8.913, 0.657, 7.376], [2.059, 4.334, 11.363], [10.33, 0.14, 5.232], [8.79, 4.053, 11.373], [8.212, 4.478, 7.283], [9.165, 2.716, 10.555], [4.796, 1.503, 5.459], [8.51, 6.576, 10.337], [2.027, 4.667, 6.529], [2.916, 6.619, 10.086], [2.952, 7.937, 13.813], [5.274, 2.201, 9.726], [0.05, 9.358, 8.829], [5.496, 3.798, 9.475], [0.232, 2.794, 10.196], [8.6, 9.234, 11.749], [2.549, 9.777, 11.993], [6.69, 4.342, 6.74], [7.545, 0.778, 5.115], [4.416, 7.71, 5.844], [2.776, 3.269, 6.119], [8.79, 10.462, 10.785], [5.593, 3.934, 7.882], [2.401, 5.958, 5.561], [9.656, 5.201, 7.391], [9.346, 6.672, 6.78], [8.843, 1.431, 11.511], [8.824, 0.057, 5.844], [3.253, 5.373, 11.07], [4.322, 7.374, 13.11], [0.526, 7.9, 9.506], [1.202, 10.078, 5.937], [2.55, 5.073, 8.017], [4.798, 6.534, 8.161], [0.192, 6.429, 11.531], [4.264, 4.477, 10.209], [6.364, 1.635, 5.872], [6.736, 4.59, 10.078], [6.475, 1.238, 7.455], [7.774, 5.293, 11.072], [3.366, 1.736, 6.226], [7.773, 1.135, 8.438], [0.888, 9.844, 7.527], [1.969, 9.175, 13.386], [8.456, 7.984, 7.105], [6.737, 3.186, 5.627], [3.941, 5.934, 12.42], [7.601, 0.073, 9.647], [1.851, 8.677, 5.343], [4.765, 5.23, 18.542], [4.779, 3.214, 22.42], [6.589, 5.908, 19.116], [8.196, 5.892, 17.975], [1.481, 9.888, 18.694], [3.028, 2.066, 22.844], [3.494, 1.986, 14.832], [6.404, 2.373, 14.849], [3.025, 11.132, 21.317], [6.531, 11.13, 21.315], [9.436, 9.918, 16.752], [4.778, 4.467, 20.838], [8.116, 1.309, 17.491], [6.53, 9.757, 22.785], [10.028, 9.756, 22.796], [8.289, 9.719, 20.834], [4.543, 6.441, 17.06], [3.026, 7.318, 22.845], [5.04, 1.035, 17.143], [4.778, 1.743, 21.029], [10.026, 5.876, 21.321], [8.278, 6.995, 21.025], [6.529, 2.065, 22.843], [1.182, 8.144, 17.926], [10.133, 1.345, 17.143], [4.778, 8.465, 22.417], [0.986, 4.846, 18.608], [1.27, 9.719, 20.834], [8.28, 4.469, 20.836], [3.108, 10.909, 19.26], [10.149, 10.8, 19.087], [2.07, 10.369, 14.51], [1.277, 1.746, 21.028], [3.025, 5.878, 21.323], [4.777, 6.992, 21.03], [10.122, 4.202, 15.653], [4.952, 9.555, 15.084], [6.53, 4.507, 22.791], [2.846, 5.474, 19.108], [8.28, 1.746, 21.025], [5.408, 7.063, 14.284], [6.422, 8.971, 17.766], [1.277, 4.468, 20.841], [3.024, 9.758, 22.785], [6.528, 7.317, 22.844], [8.28, 3.213, 22.419], [6.528, 5.879, 21.32], [5.461, 7.959, 16.246], [4.779, 9.717, 20.834], [7.261, 6.751, 16.215], [1.344, 3.922, 14.735], [3.62, 10.617, 15.919], [6.651, 10.974, 19.286], [10.65, 5.689, 16.894], [10.14, 2.066, 15.27], [8.28, 8.465, 22.416], [8.855, 7.825, 18.077], [10.024, 4.505, 22.795], [1.485, 2.032, 14.312], [6.588, 2.407, 16.802], [1.275, 8.466, 22.418], [9.842, 5.625, 19.249], [10.025, 7.313, 22.846], [10.028, 11.127, 21.319], [10.028, 2.062, 22.846], [1.276, 6.993, 21.03], [4.934, 10.183, 18.688], [9.082, 5.313, 14.432], [5.337, 3.666, 17.63], [8.191, 9.814, 18.468], [3.028, 4.508, 22.796], [1.277, 3.212, 22.423], [6.959, 5.305, 14.562], [8.13, 4.109, 16.822], [1.495, 2.049, 12.404], [1.536, 11.047, 17.022], [9.358, 7.545, 12.766], [3.774, 9.15, 17.357], [4.886, 0.538, 12.504], [4.944, 2.406, 13.347], [0.445, 8.735, 13.452], [10.299, 7.983, 16.407]]}, "run_times": ["melt and quench of 2 cells with the learned potential PET-MAD, 64 runs (154 atoms): 1,754 to 5,091 s each on 4 vCPUs (AMD EPYC, Intel Xeon).", "r²SCAN relaxation, 128 runs (154 atoms): 95 to 1,143 s each on 16 vCPUs (AMD EPYC, Intel Xeon).", "HSE06 single point, 4 runs (154 atoms): 344 to 1,081 s each on 16 vCPUs (AMD EPYC, Intel Xeon)."]}